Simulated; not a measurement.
{"material": "amorphous SiO₂/largely crystalline HfO₂ with an oxide layer of 50% B and 50% Y", "family": "dipole layers between amorphous silica and largely crystalline hafnia", "design": {"dopant": "B", "codopant": "Y", "share": 50}, "added_cations_1e14_per_cm2": {"B": 3.63, "Y": 3.63}, "method": "Learned potentials made this structure. NEP89 quenched the two films, and PET-MAD relaxed them, and then, with every mass set to 25 u, melted the middle of the stack at 5000 K, held it at 3200 K for 4.5 ps, cooled it to 1400 K in 9 ps and then to 100 K, and relaxed it. r²SCAN at 500 eV (PAW, Γ point, dipole correction) then relaxed it for up to 12 steps, towards 0.12 eV/Å. Atoms tagged 0 stayed where the potentials put them, and those tagged 2 moved as one body. The undoped stacks' and crystalline oxides' values were calculated beforehand in the DFT code, with the same PAW files. A threshold shift is the vacuum step of a blank, which is the same stack with a layer of HfO₂, less this stack's.", "check_against_measurements": "This method missed its check: for six elements, differences between mean shifts were 0.32 V off, where 0.25 was allowed and predicting no change gives 0.44. That supports a large change's direction, and not its size. The other quantities are unchecked. No measured shift was compared for B. Measured with Y alone, in other stacks: −0.14 V for 0.1 nm of its oxide, and −0.22 V for 0.7 nm (Zheng et al., IEEE Transactions on Electron Devices, 2022).", "limits": "There is no silicon channel, gate metal or fixed charge, and the layer was put at the interface by hand. The potentials have no explicit long-range electrostatics. PET-MAD's energies favour large dipoles more than r²SCAN's do, so it probably exaggerates differences between layers. The slab's free faces can set its gap. The melt's height is fixed by an assumed volume for each oxide, which the added thickness mostly repeats.", "note": "This is one small glass. Its step scatters from glass to glass by 0.6 to 1.2 V, depending on the layer, so only the mean of many is a prediction. A state's shares are as the DFT code divides it among the atoms, and another division would give other shares.", "zero_of_the_shifts": "The blank only adds HfO₂ to HfO₂, which should shift nothing, yet its vacuum step lies 0.26 ± 0.05 V from that of the stack with no layer, for an unknown cause. So the zero of these shifts is unsure by about that much, and those from the blank were mostly more negative than the measured ones. This layer's mean shift is negative from the blank and positive from the stack with no layer, so the calculation doesn't show which way it moves a threshold.", "threshold_shift_of_all_cells_V": {"mean": -0.194, "standard_error": 0.08, "cells": 128, "mean_from_the_stack_with_no_layer": 0.071}, "r2SCAN": {"vacuum_step_hafnia_less_silica_eV": -0.707, "slab_gap_eV": 4.241, "highest_filled_state_shares": {"O": 0.96, "Si": 0.0, "Hf": 0.04, "B": 0.0, "Y": 0.0}, "lowest_empty_state_shares": {"O": 0.43, "Si": 0.0, "Hf": 0.54, "B": 0.0, "Y": 0.02}, "threshold_shift_V": -1.296, "largest_force_left_eV_per_angstrom": 1.139, "dopants": {"B": {"effective_coordination_number": 2.93, "oxygen_bond_angstrom": 1.365, "share_of_its_oxygens_on_Si": 0.18, "share_of_its_oxygens_on_Hf": 0.45}, "Y": {"effective_coordination_number": 5.27, "oxygen_bond_angstrom": 2.267, "share_of_its_oxygens_on_Si": 0.3, "share_of_its_oxygens_on_Hf": 0.6}}, "Si_O_Si_bridges": 44, "oxygens_on_one_Si": 8, "O_O_bonds": 0}, "structure_from_the_learned_potentials": {"cell_angstrom": [10.5, 10.5, 30.0], "elements": "O O Si O Si Si Si O O O O Si O O O O O O O Si O Si O Si O Si Si O O Si O Si O O O O O Si O O Si O Si Si O O Si O O O O Si Si O O O Si O Si O O O O O O O O Si O Si Si O Hf O O Hf O Hf O O Hf O Hf O O O O O Hf Hf O O Hf O O O O Hf O O Hf O O O O O O O Hf Hf O O O O Hf O Hf O Hf Hf O O Hf Hf Hf O O Hf O O Hf O Hf O O O O Hf O Hf O O O O O B O O B O O O Y O Y Y O O B Y O B O O", "tags": "01110001101101101001010101101101101111000100010111111011000110001001110122111111122221211221121121211211112212212122222112221121222221112211212111111111111111111111", "positions_angstrom": [[1.367, 3.552, 9.372], [1.086, 4.633, 11.762], [6.783, 5.041, 9.874], [3.34, 5.041, 10.537], [2.68, 0.043, 7.577], [1.785, 3.06, 7.876], [7.221, 2.867, 6.261], [4.784, 8.943, 13.578], [8.722, 8.53, 10.971], [1.906, 1.447, 7.809], [6.217, 9.491, 11.571], [3.598, 8.04, 12.72], [5.672, 4.278, 8.964], [0.736, 10.069, 14.779], [4.014, 6.474, 12.689], [3.459, 10.0, 8.923], [3.185, 2.199, 14.3], [0.466, 3.497, 6.951], [2.461, 7.602, 8.903], [2.645, 2.237, 15.85], [6.526, 1.433, 5.86], [0.318, 5.97, 12.22], [8.234, 2.994, 7.613], [7.642, 9.724, 10.847], [9.153, 5.465, 6.883], [4.535, 5.431, 11.562], [7.994, 1.198, 12.94], [6.089, 9.77, 7.094], [8.168, 0.646, 11.433], [5.529, 10.188, 12.847], [8.081, 5.749, 9.202], [10.351, 8.626, 11.028], [9.232, 5.656, 12.203], [5.876, 3.805, 6.474], [1.568, 0.971, 12.707], [0.546, 7.176, 11.144], [5.81, 6.055, 10.745], [2.142, 3.956, 10.763], [10.291, 7.312, 8.196], [7.688, 7.738, 7.672], [4.943, 3.433, 7.785], [9.443, 1.093, 13.637], [8.811, 6.591, 8.004], [9.366, 3.856, 6.731], [3.839, 0.305, 6.43], [3.618, 8.478, 11.122], [5.399, 0.698, 6.826], [2.862, 2.715, 11.522], [7.019, 5.195, 13.431], [5.068, 4.066, 12.302], [2.449, 8.387, 13.787], [8.576, 5.566, 13.685], [6.682, 3.949, 12.454], [5.242, 8.067, 8.884], [7.336, 3.983, 10.969], [9.29, 4.482, 14.569], [3.756, 8.474, 9.455], [8.5, 3.417, 5.342], [6.584, 8.789, 8.261], [4.376, 0.789, 12.53], [0.708, 6.503, 13.679], [1.533, 9.385, 7.281], [3.312, 3.668, 7.574], [7.314, 9.8, 9.31], [6.833, 0.249, 13.733], [0.505, 9.265, 9.674], [5.182, 1.82, 8.016], [0.336, 0.211, 13.398], [7.277, 2.61, 13.108], [3.011, 1.702, 12.766], [1.046, 8.33, 8.46], [0.036, 9.453, 12.403], [8.426, 9.475, 23.124], [4.928, 0.411, 24.651], [3.904, 2.818, 16.714], [1.022, 7.15, 17.897], [1.288, 3.018, 16.042], [5.214, 10.188, 18.639], [7.054, 3.409, 18.711], [8.271, 6.824, 20.782], [1.133, 10.49, 17.841], [10.173, 5.343, 22.843], [1.422, 4.224, 23.128], [3.176, 0.087, 22.84], [3.174, 5.334, 22.833], [10.282, 6.699, 16.4], [10.176, 0.092, 22.832], [5.396, 1.288, 19.813], [10.299, 2.867, 20.407], [6.676, 6.81, 24.225], [1.424, 0.409, 24.652], [1.443, 4.127, 20.958], [8.42, 5.24, 19.382], [1.421, 2.851, 24.602], [3.128, 9.632, 18.812], [7.928, 4.913, 17.19], [4.921, 2.853, 24.606], [9.021, 0.152, 19.303], [3.174, 2.809, 22.646], [5.868, 8.272, 18.731], [6.276, 7.457, 20.556], [8.423, 5.663, 24.658], [2.184, 5.854, 16.826], [2.308, 6.721, 19.519], [1.513, 8.689, 16.651], [8.49, 4.076, 21.006], [10.174, 8.066, 22.645], [6.675, 8.064, 22.641], [6.525, 2.663, 20.491], [10.176, 6.813, 24.23], [4.925, 5.661, 24.647], [4.992, 4.004, 21.01], [10.176, 2.816, 22.644], [8.485, 1.684, 20.406], [3.176, 6.808, 24.221], [3.175, 8.06, 22.637], [10.176, 1.559, 24.226], [6.677, 0.092, 22.834], [6.676, 1.557, 24.23], [3.162, 8.347, 20.465], [8.655, 9.373, 20.847], [8.426, 0.41, 24.652], [1.425, 9.474, 23.123], [3.175, 1.558, 24.23], [10.017, 7.908, 20.602], [0.041, 8.939, 18.852], [8.424, 8.105, 24.598], [3.268, 4.962, 20.405], [4.924, 8.102, 24.595], [8.427, 2.851, 24.6], [4.924, 4.22, 23.127], [6.676, 5.339, 22.836], [8.425, 4.226, 23.13], [1.359, 8.958, 21.077], [7.324, 10.471, 18.342], [10.124, 6.404, 19.179], [1.427, 8.103, 24.596], [4.926, 9.474, 23.124], [4.979, 9.213, 20.94], [0.287, 8.042, 14.899], [1.427, 5.662, 24.654], [4.057, 7.34, 16.427], [6.67, 2.812, 22.649], [9.906, 3.821, 18.741], [0.497, 1.156, 19.513], [8.07, 8.032, 15.112], [6.54, 5.928, 19.226], [2.477, 0.723, 16.478], [3.923, 3.943, 17.447], [8.919, 9.084, 15.328], [4.442, 5.103, 16.806], [3.478, 4.056, 18.697], [7.666, 0.348, 16.256], [6.892, 7.906, 15.694], [10.164, 4.336, 16.43], [6.128, 6.631, 17.203], [5.259, 10.347, 16.647], [9.774, 0.422, 17.334], [7.553, 3.551, 17.423], [3.51, 9.337, 15.643], [4.45, 6.642, 20.786], [3.477, 6.133, 16.638], [8.674, 7.123, 14.242], [7.826, 2.556, 16.575]]}, "structure_after_r2SCAN": {"cell_angstrom": [10.5, 10.5, 30.0], "elements": "O O Si O Si Si Si O O O O Si O O O O O O O Si O Si O Si O Si Si O O Si O Si O O O O O Si O O Si O Si Si O O Si O O O O Si Si O O O Si O Si O O O O O O O O Si O Si Si O Hf O O Hf O Hf O O Hf O Hf O O O O O Hf Hf O O Hf O O O O Hf O O Hf O O O O O O O Hf Hf O O O O Hf O Hf O Hf Hf O O Hf Hf Hf O O Hf O O Hf O Hf O O O O Hf O Hf O O O O O B O O B O O O Y O Y Y O O B Y O B O O", "tags": "01110001101101101001010101101101101111000100010111111011000110001001110122111111122221211221121121211211112212212122222112221121222221112211212111111111111111111111", "positions_angstrom": [[1.367, 3.552, 9.372], [1.058, 4.529, 11.76], [6.812, 5.001, 9.87], [3.344, 5.016, 10.578], [2.68, 0.043, 7.577], [1.785, 3.06, 7.876], [7.221, 2.867, 6.261], [4.862, 8.904, 13.555], [8.793, 8.426, 10.917], [1.906, 1.447, 7.809], [6.325, 9.319, 11.568], [3.702, 7.956, 12.716], [5.672, 4.278, 8.964], [1.079, 10.135, 14.717], [4.14, 6.402, 12.704], [3.459, 10.0, 8.923], [3.231, 1.862, 14.205], [0.466, 3.497, 6.951], [2.461, 7.602, 8.903], [2.787, 2.137, 15.765], [6.526, 1.433, 5.86], [0.302, 5.89, 12.181], [8.234, 2.994, 7.613], [7.719, 9.616, 10.82], [9.153, 5.465, 6.883], [4.591, 5.345, 11.564], [8.125, 1.055, 12.911], [6.089, 9.77, 7.094], [8.293, 0.507, 11.401], [5.644, 10.104, 12.79], [8.081, 5.749, 9.202], [10.414, 8.534, 11.019], [9.205, 5.65, 12.218], [5.876, 3.805, 6.474], [1.666, 0.794, 12.433], [0.567, 7.061, 11.066], [5.859, 5.999, 10.764], [2.158, 3.91, 10.771], [10.291, 7.312, 8.196], [7.688, 7.738, 7.672], [4.943, 3.433, 7.785], [9.598, 0.984, 13.56], [8.811, 6.591, 8.004], [9.366, 3.856, 6.731], [3.839, 0.305, 6.43], [3.651, 8.428, 11.127], [5.399, 0.698, 6.826], [2.921, 2.66, 11.473], [7.06, 4.933, 13.431], [5.111, 3.938, 12.225], [2.576, 8.234, 13.824], [8.596, 5.365, 13.71], [6.724, 3.774, 12.38], [5.242, 8.067, 8.884], [7.38, 3.891, 10.9], [9.442, 4.256, 14.452], [3.756, 8.474, 9.455], [8.5, 3.417, 5.342], [6.584, 8.789, 8.261], [4.515, 0.698, 12.36], [0.723, 6.434, 13.617], [1.533, 9.385, 7.281], [3.312, 3.668, 7.574], [7.314, 9.8, 9.31], [6.959, 0.105, 13.69], [0.505, 9.265, 9.674], [5.182, 1.82, 8.016], [0.501, 0.117, 13.326], [7.34, 2.428, 12.98], [3.096, 1.539, 12.627], [1.046, 8.33, 8.46], [0.153, 9.274, 12.439], [8.709, 9.137, 23.066], [5.211, 0.073, 24.593], [4.074, 2.933, 16.361], [1.318, 7.014, 17.833], [1.422, 2.899, 15.925], [5.494, 9.942, 18.682], [7.354, 3.166, 18.683], [8.574, 6.504, 20.734], [1.366, 10.345, 17.806], [10.457, 5.005, 22.784], [1.705, 3.886, 23.07], [3.459, -0.251, 22.781], [3.458, 4.996, 22.775], [10.636, 6.607, 16.274], [10.459, -0.246, 22.773], [5.632, 1.029, 19.855], [10.565, 2.616, 20.35], [6.959, 6.472, 24.166], [1.707, 0.071, 24.594], [1.73, 3.818, 20.891], [8.703, 4.955, 19.316], [1.704, 2.513, 24.544], [3.436, 9.308, 18.77], [8.189, 4.642, 17.11], [5.204, 2.515, 24.548], [9.278, -0.122, 19.288], [3.457, 2.471, 22.588], [6.246, 8.047, 18.699], [6.573, 7.156, 20.492], [8.706, 5.325, 24.6], [2.595, 5.881, 16.71], [2.502, 6.435, 19.494], [1.836, 8.606, 16.601], [8.785, 3.793, 20.947], [10.458, 7.728, 22.587], [6.958, 7.726, 22.583], [6.816, 2.385, 20.448], [10.459, 6.475, 24.172], [5.208, 5.323, 24.589], [5.263, 3.712, 20.933], [10.459, 2.478, 22.586], [8.759, 1.395, 20.391], [3.459, 6.47, 24.162], [3.458, 7.722, 22.579], [10.46, 1.221, 24.168], [6.96, -0.246, 22.776], [6.959, 1.219, 24.171], [3.43, 8.039, 20.418], [8.935, 9.048, 20.788], [8.71, 0.072, 24.594], [1.708, 9.136, 23.065], [3.459, 1.22, 24.172], [10.301, 7.608, 20.53], [0.348, 8.712, 18.807], [8.708, 7.767, 24.539], [3.55, 4.66, 20.313], [5.208, 7.764, 24.537], [8.71, 2.513, 24.541], [5.208, 3.882, 23.069], [6.959, 5.001, 22.778], [8.709, 3.888, 23.071], [1.629, 8.654, 21.022], [7.574, 10.275, 18.37], [10.337, 6.19, 18.978], [1.71, 7.765, 24.538], [5.21, 9.136, 23.065], [5.264, 8.897, 20.886], [0.762, 8.025, 14.828], [1.71, 5.324, 24.595], [4.52, 7.298, 16.286], [6.953, 2.474, 22.59], [10.189, 3.557, 18.667], [0.752, 0.907, 19.475], [8.361, 7.949, 15.139], [6.846, 5.692, 19.107], [2.748, 0.706, 16.581], [4.179, 3.896, 17.288], [9.35, 8.883, 14.933], [4.818, 5.08, 16.834], [3.731, 3.842, 18.545], [7.877, 0.085, 16.259], [7.399, 8.234, 16.041], [10.371, 4.286, 16.31], [6.565, 6.523, 17.115], [5.486, 10.241, 16.702], [9.997, 0.144, 17.285], [7.756, 3.287, 17.357], [3.812, 9.312, 15.686], [4.726, 6.342, 20.654], [3.9, 6.124, 16.561], [8.382, 6.749, 14.502], [7.886, 2.288, 16.496]]}, "run_times": ["melt and quench of 2 cells with the learned potential PET-MAD, 64 runs (164 atoms): 2,114 to 5,485 s each on 4 vCPUs (AMD EPYC, Intel Xeon).", "r²SCAN relaxation, 128 runs (164 atoms): 118 to 1,173 s each on 16 vCPUs (AMD EPYC, Intel Xeon).", "HSE06 single point, 4 runs (164 atoms): 602 to 1,145 s each on 16 vCPUs (Intel Xeon)."]}